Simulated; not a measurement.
{"formula": "CoBO3", "space_group": "R-3c", "property": "point defect", "of": {"defect": "Si on B's site"}, "method": {"name": "r²SCAN supercell at one k-point, searched from several starting structures in PBEsol, corrected for its size, and set against HSE06's band edges", "program": "VASP 6.6.1, with our DFT code for the band edges and the permittivity, and pydefect 0.10.1 for the correction"}, "notes": ["Charges from +1 to −1 were calculated, in a supercell of 110 atoms whose images lie 9.5 Å apart. There, at one mean-value k-point, away from Γ, VASP relaxed eight defect structures with PBEsol, and then, with r²SCAN, the best at each charge that the defect held. A relaxation stops, often at its first step in the second functional, once it is predicted to gain under 4 meV more in the first or 8 meV in the second, and that gain is counted. One that runs out of steps may have up to 50 meV left. The size correction (after Kumagai and Oba) uses a static permittivity of 8.8.", "The remaining notes are on the crystal's structure and ground state.", "The gap in r²SCAN is typically 20 to 30% too narrow, by our tests."], "caution": "Some of these results are doubtful; see the notes after them.", "values": {"host_band_gap_eV": 3.27, "stable_charges": [1, 0], "transition_levels": [{"charges": "+1/0", "above_valence_band_eV": 1.54, "below_conduction_band_eV": 1.72}], "formation_energy_with_fermi_level_at_valence_band_top_eV": {"+1": 0.33, "0": 1.87}, "formation_energy_with_fermi_level_in_mid_gap_eV": 1.87, "growth_for_these_energies": {"chemical_potentials_from_elements_at_0_K_eV": {"Si": -7.5, "B": -5.18}, "in_equilibrium_with": ["the phases into which the crystal would decompose, in its place", "solid B₂O₃ from the Materials Project", "solid Co₂O₃ (structure by analogy)", "solid Co₃O₄ from the Materials Project", "solid SiO₂ from the Materials Project"]}, "unpaired_electrons": {"+1": 0, "0": 3}}, "structure": {"cell": {"a": 4.448, "c": 13.652}, "sites": [["Co", "6b", 0, 0, 0], ["B", "6a", 0, 0, 0.25], ["O", "18e", 0.3086, 0, 0.25]], "relaxed_in": "r²SCAN", "starting_structure": "a calculated one from the Open Quantum Materials Database"}, "ground_state": {"method": "r²SCAN", "program": "our DFT code", "energy_above_hull_meV_per_atom": 42, "magnetic_order": "none"}, "notes_on_the_results": {"notes": ["Aligned by the mean electrostatic potential, HSE06's valence-band top lies 1.38 eV below r²SCAN's, and its conduction-band bottom 0.75 eV above r²SCAN's, whose gap is 1.14 eV with the supercell's settings. Unless it is said below, a deep level stays put while those edges move, so its depth changes by that edge's shift.", "At a charge of +1, it has 6 O at 1.65 to 1.97 Å, where B had 3 O at 1.37 Å, and lies 0.8 Å off the site. At a charge of 0, with three unpaired electrons and 84% of the atoms' spin on one Co, it has 6 O at 1.66 to 1.92 Å, where B had 3 O at 1.37 Å, and lies 0.8 Å off the site.", "By these energies the crystal can't form from O₂ at 1000 K and 1 bar (−1.10 eV for O), so, of the growths that its competing phases allow, the one that needs the least of that gas is taken, whether or not it is the best. These energies put the crystal 42 meV per atom above its competing phases of other formulas, so it is taken as level with them, which narrows the chemical potentials' range or fixes them.", "At a charge of −1 the extra electrons spread widely from each of the search's usual starting structures that settled in PBEsol, whose conduction band lies too low. So two distorted starting structures were relaxed again at a k-point where that band lies 0.09 eV higher. None gave a settled structure with those electrons localised in the gap. A DX centre isn't ruled out.", "The supercell's shape and volume were held, and the strain around this Si reaches its images, so the formation energies may be too high or too low.", "Each charge's spin was chosen at a k-point that splits degenerate levels, and in PBEsol unless another came close there, so a higher one may be the true one. Only the nearest neighbours are listed, so longer bonds may be left out. The host's Co may turn high-spin beside a defect, which wasn't sought, so lower states may have been missed. HSE06 may make the gap of a non-magnetic compound of Co far too wide, as it does pyrite's by over 1 eV, so levels may lie nearer one edge or both than is given. The edges' error also passes into the formation energies of charged states, and of those with a shallow or localised carrier."], "on_the_method": {"known_error": "Twenty donors' levels were 0.15 eV from measured ones on average, but the seven deeper than 0.1 eV were 0.4 off and the worst 1.4; formation energies were 0.5 eV off for Schottky and Frenkel pairs, nearly all in halides, and a like calculation of neutral oxygen vacancies was 0.8 eV off."}}, "run_times": {"this_property": ["Our DFT code, r²SCAN single point (10 atoms, 100 k-points): 5 s on 4 vCPUs (Intel Xeon).", "Our DFT code, HSE06 single point with band energies (10 atoms, 200 k-points, bands at 2 k-points): 50 s on 16 vCPUs (Intel Xeon).", "Our DFT code, r²SCAN single point with band energies (10 atoms, 245 k-points, bands at 4 k-points): 5 s on 4 vCPUs (Intel Xeon).", "Our DFT code, r²SCAN DFPT Γ-point phonons, permittivity and Born charges with their ground state (10 atoms, 320 k-points, further k-points of its own for the field's response): 26 s on 16 vCPUs (Intel Xeon).", "pydefect, finite-size charge corrections, 6 runs: 3 s each on 4 vCPUs (AMD EPYC), summing to 18 s.", "Its runs, timed or not, include those on the perfect crystal, and any on an element, but not those behind its hull of competing phases."]}}